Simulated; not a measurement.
{"formula": "Sr2ScInSe5", "space_group": "Cmc2_1", "property": "relaxed structure and formation energy", "method": {"name": "r²SCAN+rVV10", "program": "dft"}, "notes": ["A learned potential took the relaxation's first steps, and DFT finished it. No distortion of lower symmetry was looked for, except any that an order of spins or orbitals brings, so the crystal may be unstable against one.", "The hull is built from a list of measured and predicted phases of these elements, in the same method. Most of those were relaxed by a learned potential and then loosely by DFT, which in a few left the potential's cell as it was.", "In our tests the cohesive energies of 22 transition metals missed by 0.4 eV per atom on average, and a compound carries its elements' errors in proportion.", "A label such as Sr1 counts that element's sites, in the structure's order.", "The formation energy is relative to fcc Sr (ferromagnetic in r²SCAN+rVV10, unlike the real metal; the moments lower that metal by about 8 meV per Sr atom), hcp Sc (ferromagnetic in r²SCAN+rVV10, unlike the real metal; the moments lower that metal by about 40 meV per Sc atom), fcc In and trigonal Se.", "Our list of phases has no other structure of this formula, so none was compared.", "The gap in r²SCAN+rVV10 is typically 20 to 30% too narrow, by our tests."], "values": {"formation_energy_eV_per_atom": -1.806, "energy_above_hull_meV_per_atom": 18, "cohesive_energy_eV_per_atom": 4.5, "band_gap_eV": 1.77, "gap_is_direct": false, "least_direct_gap_eV": 1.88, "density_g_per_cm3": 5.09, "volume_Å3_per_atom": 26.45, "magnetic_order": "none", "dimensions_of_bonding": 3, "is_polar": true, "nearest_neighbours_Å": {"In–Se": 2.5, "Sc–Se": 2.61, "Sr–Se": 3.09}, "neighbours": {"Sr1": "8 Se at 3.09 to 3.51 Å", "Sr2": "8 Se at 3.16 to 3.55 Å", "Sc": "6 Se at 2.61 to 2.93 Å [ScSe₆ octahedron, uneven bonds, angles 83 to 98°]", "In": "4 Se (1 at 2.50, 2 at 2.57 and 1 at 2.68 Å) [InSe₄, with angles of 95, 100, 106 and 124°]", "Se1": "2 In at 2.57 Å (106° apart), 1 Sc at 2.93 Å and 2 Sr at 3.42 and 3.55 Å", "Se2": "2 Sc at 2.71 Å (98° apart) and 3 Sr (1 at 3.09 and 2 at 3.18 Å)", "Se3": "1 In at 2.68 Å, 2 Sc at 2.82 Å and 3 Sr (1 at 3.21 and 2 at 3.51 Å)", "Se4": "1 Sc at 2.61 Å and 4 Sr (2 at 3.13 and 2 at 3.18 Å)", "Se5": "1 In at 2.50 Å and 4 Sr (2 at 3.16 and 2 at 3.19 Å)"}, "shortest_distances_of_other_pairs_Å": {"Sc–In": 3.73}, "lowest_mixture_of_other_formulas": [{"formula": "SrIn2Se4", "space_group": "Fddd", "share_of_atoms": 0.389, "formation_energy_eV_per_atom": -1.206, "structure_is_from": "the Materials Project"}, {"formula": "SrSc2Se4", "space_group": "Pnma", "share_of_atoms": 0.389, "formation_energy_eV_per_atom": -2.121, "structure_is_by_analogy": true}, {"formula": "SrSe", "space_group": "Fm-3m", "share_of_atoms": 0.222, "formation_energy_eV_per_atom": -2.388, "structure_is_from": "the Materials Project"}], "energy_above_that_mixture_meV_per_atom": 18}, "structure": {"cell": {"a": 4.092, "b": 18.004, "c": 12.926}, "sites": [["Sr", "4a", 0, 0.1155, 0], ["Sr", "4a", 0, 0.1354, 0.3679], ["Sc", "4a", 0, 0.2143, 0.6592], ["In", "4a", 0, 0.4491, 0.2383], ["Se", "4a", 0, 0.0545, 0.6186], ["Se", "4a", 0, 0.2866, 0.0216], ["Se", "4a", 0, 0.3084, 0.3063], ["Se", "4a", 0, 0.3587, 0.6798], ["Se", "4a", 0, 0.4939, 0.9149]], "relaxed_in": "r²SCAN+rVV10", "before_relaxation": {"source": "a calculated one from the Alexandria database", "space_group": "Cmc2_1", "cell": {"a": 4.134, "b": 18.272, "c": 13.051}, "sites": [["Sr", "4a", 0, 0.116, 0], ["Sr", "4a", 0, 0.1347, 0.3652], ["Sc", "4a", 0, 0.2146, 0.656], ["In", "4a", 0, 0.4465, 0.2363], ["Se", "4a", 0, 0.0554, 0.6154], ["Se", "4a", 0, 0.2865, 0.0187], ["Se", "4a", 0, 0.3068, 0.3027], ["Se", "4a", 0, 0.3576, 0.6777], ["Se", "4a", 0, 0.4948, 0.9125]]}}, "notes_on_the_results": {"notes": ["Through its 8 Se, Sr1 shares faces with 3 Sr, edges with 3 Sr, 3 Sc and 2 In, and corners with 4 Sr, 3 Sc and 2 In. Through its 8 Se, Sr2 shares faces with 3 Sr and 1 Sc, edges with 3 Sr and 2 Sc, and corners with 4 Sr, 2 Sc and 5 In. Through its 6 Se, Sc shares a face with 1 Sr, edges with 5 Sr, 2 Sc and 2 In, and corners with 5 Sr. Through its 4 Se, In shares edges with 2 Sr and 2 Sc, and corners with 7 Sr and 2 In (In–Se–In 106°).", "No moments survive from a start with parallel spins.", "The band gap is indirect, from Γ to the zone-boundary point k = (0, 1, 0). The least direct gap lies at Γ. Here k is in the reciprocal axes of the conventional cell."], "on_the_method": {"known_error": "On compounds with a large volume per atom in our tests, it missed measured formation enthalpies by 0.06 eV per atom and volumes by 1.7% on average. Its competing phases and elements may have used any of our builds. Put on one zero, their energies agreed within 0.13 meV per atom in nine of ten, but about one magnetic run in fifty ended in another state."}}, "run_times": {"relaxation_and_ground_state": ["The learned potential PET-MAD, first guess at the structure, which DFT may not use (18 atoms): 19 s on 4 vCPUs (AMD EPYC).", "r²SCAN+rVV10 single point (18 atoms, 20 k-points, spin-polarised): 17 s on 4 vCPUs (AMD EPYC).", "r²SCAN+rVV10 single point (18 atoms, 80 k-points): 14 s on 16 vCPUs (AMD EPYC).", "r²SCAN+rVV10 relaxation (18 atoms, 20 k-points, 7 steps): 16 s on 16 vCPUs (AMD EPYC).", "r²SCAN+rVV10 single point with band energies (18 atoms, 20 k-points, bands at 48 k-points): 20 s on 16 vCPUs (AMD EPYC).", "r²SCAN+rVV10 single point with band energies, 3 runs (18 atoms, 20 k-points, bands at 8 k-points): 15 to 16 s each on 4 vCPUs (AMD EPYC), summing to 46 s.", "Together these used 19 vCPU-minutes."]}}